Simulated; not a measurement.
{"material": "amorphous SiO₂/largely crystalline HfO₂ with an oxide layer of Th", "family": "dipole layers between amorphous silica and largely crystalline hafnia", "design": {"dopant": "Th", "codopant": null, "share": 50}, "added_cations_1e14_per_cm2": {"Th": 7.26}, "method": "Learned potentials made this structure. NEP89 quenched the two films, and PET-MAD relaxed them, and then, with every mass set to 25 u, melted the middle of the stack at 5000 K, held it at 3200 K for 4.5 ps, cooled it to 1400 K in 9 ps and then to 100 K, and relaxed it. r²SCAN at 500 eV (PAW, Γ point, dipole correction) then relaxed it for up to 12 steps, towards 0.12 eV/Å. Atoms tagged 0 stayed where the potentials put them, and those tagged 2 moved as one body. The undoped stacks' and crystalline oxides' values were calculated beforehand in the DFT code, with the same PAW files. A threshold shift is the vacuum step of a blank, which is the same stack with a layer of HfO₂, less this stack's.", "check_against_measurements": "This method missed its check: for six elements, differences between mean shifts were 0.32 V off, where 0.25 was allowed and predicting no change gives 0.44. That supports a large change's direction, and not its size. The other quantities are unchecked. No measured shift was compared for Th.", "limits": "There is no silicon channel, gate metal or fixed charge, and the layer was put at the interface by hand. The potentials have no explicit long-range electrostatics. PET-MAD's energies favour large dipoles more than r²SCAN's do, so it probably exaggerates differences between layers. The slab's free faces can set its gap. The melt's height is fixed by an assumed volume for each oxide, which the added thickness mostly repeats.", "note": "This is one small glass. Its step scatters from glass to glass by 0.6 to 1.2 V, depending on the layer, so only the mean of many is a prediction. A state's shares are as the DFT code divides it among the atoms, and another division would give other shares.", "zero_of_the_shifts": "The blank only adds HfO₂ to HfO₂, which should shift nothing, yet its vacuum step lies 0.26 ± 0.05 V from that of the stack with no layer, for an unknown cause. So the zero of these shifts is unsure by about that much, and those from the blank were mostly more negative than the measured ones.", "threshold_shift_of_all_cells_V": {"mean": -0.469, "standard_error": 0.066, "cells": 127, "mean_from_the_stack_with_no_layer": -0.197}, "r2SCAN": {"vacuum_step_hafnia_less_silica_eV": -1.532, "slab_gap_eV": 4.206, "highest_filled_state_shares": {"Si": 0.0, "O": 0.95, "Hf": 0.01, "Th": 0.04}, "lowest_empty_state_shares": {"Si": 0.0, "O": 0.41, "Hf": 0.59, "Th": 0.01}, "threshold_shift_V": 0.265, "largest_force_left_eV_per_angstrom": 0.066, "dopants": {"Th": {"effective_coordination_number": 5.8, "oxygen_bond_angstrom": 2.354, "share_of_its_oxygens_on_Si": 0.43, "share_of_its_oxygens_on_Hf": 0.65}}, "Si_O_Si_bridges": 37, "oxygens_on_one_Si": 22, "O_O_bonds": 0}, "structure_from_the_learned_potentials": {"cell_angstrom": [10.5, 10.5, 30.0], "elements": "Si O Si O O O O O O Si O O Si O O O Si O O O Si O O O Si O O O O O Si O Si Si Si Si Si Si O O O O O Si Si O O O Si O O Si O Si Si O O Si O Si O O O O Si O O O O O Si O O O O Hf O O O O Hf O O Hf O Hf Hf O O O O O Hf O Hf O Hf O Hf Hf Hf O Hf O Hf O Hf O Hf O O Hf O O Hf O Hf O O O O O O Hf Hf Hf Hf O O O O Hf O O O O O O O O O Hf O O O O O Th O Th O O Th Th O Th Th Th O O O O O Th O O O O", "tags": "110101100111101110000000111110101111000111001001001010011001101110010001122221121222121211112112111212122211222112112211121112211222222211112212111111111111111111111111", "positions_angstrom": [[4.001, 2.902, 19.484], [7.299, 0.579, 12.8], [9.562, 9.841, 6.699], [9.072, 8.171, 10.117], [8.583, 8.67, 6.091], [5.382, 5.309, 12.149], [1.048, 5.976, 13.602], [3.155, 3.699, 8.254], [9.185, 4.072, 5.994], [4.754, 4.438, 10.946], [4.563, 1.689, 13.587], [10.345, 8.909, 12.237], [7.504, 8.387, 9.904], [2.905, 9.26, 7.987], [9.956, 6.354, 11.697], [5.748, 3.69, 9.915], [2.329, 9.073, 9.612], [1.441, 1.63, 7.69], [7.373, 2.01, 6.174], [2.531, 6.176, 7.704], [7.741, 3.559, 6.625], [5.068, 5.57, 7.984], [2.299, 7.861, 5.764], [6.284, 1.317, 8.445], [10.259, 9.187, 13.821], [1.458, 2.66, 9.994], [7.131, 9.901, 10.365], [8.964, 5.486, 14.247], [10.464, 1.3, 11.732], [8.574, 0.166, 7.716], [7.634, 7.925, 14.858], [7.752, 3.458, 8.281], [10.327, 7.804, 11.035], [6.813, 2.637, 9.302], [4.117, 1.785, 12.046], [6.828, 0.695, 11.246], [7.122, 0.737, 7.189], [2.515, 6.272, 6.087], [0.587, 4.054, 7.71], [1.605, 10.495, 9.963], [2.599, 1.123, 12.011], [3.749, 5.473, 10.147], [2.121, 0.061, 5.786], [1.067, 1.28, 6.121], [0.769, 2.985, 15.646], [4.037, 5.784, 5.61], [10.129, 0.573, 5.787], [10.165, 3.85, 12.621], [3.575, 5.255, 8.538], [0.416, 9.106, 7.211], [3.583, 8.687, 10.567], [7.108, 8.424, 6.79], [0.872, 4.571, 15.943], [5.492, 5.781, 6.424], [1.964, 9.177, 6.661], [5.214, 1.006, 11.149], [9.223, 8.181, 14.57], [1.657, 3.068, 8.426], [7.347, 8.009, 8.35], [1.31, 1.288, 10.884], [6.484, 7.495, 10.766], [6.373, 9.893, 6.631], [3.848, 3.29, 11.597], [6.919, 1.586, 15.87], [10.13, 5.411, 13.047], [0.985, 2.749, 5.412], [1.237, 5.369, 5.538], [7.594, 1.986, 10.585], [6.233, 7.219, 6.158], [6.572, 4.59, 6.098], [0.334, 4.105, 6.109], [4.109, 2.265, 18.0], [0.781, 6.562, 20.802], [2.418, 8.169, 22.768], [0.655, 3.236, 24.583], [4.167, 7.055, 23.054], [5.913, 5.649, 22.569], [3.095, 6.049, 18.193], [8.798, 9.4, 18.197], [7.671, 0.429, 24.519], [7.453, 8.093, 19.083], [4.163, 3.24, 24.581], [0.662, 0.427, 24.525], [4.161, 1.804, 23.056], [1.297, 8.864, 14.348], [0.667, 7.052, 23.061], [0.271, 8.542, 18.275], [7.659, 3.238, 24.579], [5.639, 4.343, 16.208], [7.668, 6.931, 20.909], [9.507, 1.464, 18.864], [4.236, 6.444, 20.85], [9.41, 4.388, 24.156], [7.893, 4.362, 20.551], [5.924, 0.476, 20.456], [2.406, 0.392, 22.571], [9.401, 5.631, 20.432], [5.258, 3.956, 19.343], [6.013, 0.379, 14.493], [2.409, 4.387, 24.156], [2.038, 10.206, 20.526], [5.911, 2.92, 22.761], [9.137, 0.311, 20.453], [4.16, 5.679, 24.522], [0.657, 1.802, 23.054], [4.173, 8.488, 24.582], [9.236, 2.182, 13.115], [0.128, 9.418, 20.286], [5.912, 4.389, 24.15], [7.667, 8.488, 24.58], [5.918, 8.172, 22.759], [6.207, 5.333, 20.499], [8.017, 3.638, 17.414], [9.41, 5.648, 22.575], [2.546, 5.809, 20.083], [2.156, 0.964, 19.043], [9.42, 9.64, 24.152], [9.421, 8.17, 22.767], [4.356, 1.982, 20.804], [10.428, 4.416, 19.12], [0.555, 1.503, 20.94], [0.672, 8.485, 24.588], [1.87, 2.213, 14.79], [6.193, 2.764, 17.374], [0.746, 2.53, 19.135], [7.662, 1.804, 23.05], [5.92, 9.637, 24.151], [7.433, 9.563, 20.463], [6.755, 7.319, 13.627], [5.914, 0.395, 22.569], [7.658, 5.681, 24.528], [7.667, 7.055, 23.055], [4.164, 0.429, 24.524], [2.408, 2.916, 22.771], [9.416, 0.395, 22.564], [2.403, 5.644, 22.573], [2.167, 8.757, 19.026], [3.397, 8.364, 16.449], [6.496, 6.255, 18.734], [5.746, 8.627, 18.102], [0.661, 5.677, 24.533], [2.418, 9.638, 24.156], [4.623, 9.53, 13.501], [9.409, 2.922, 22.762], [6.217, 0.997, 18.569], [2.577, 3.714, 19.799], [4.245, 6.288, 14.81], [9.204, 0.72, 16.672], [9.178, 6.876, 18.782], [2.048, 6.72, 15.348], [7.433, 6.791, 16.057], [4.392, 0.425, 15.811], [2.709, 0.206, 14.412], [4.853, 7.717, 12.13], [0.5, 9.973, 16.929], [4.966, 6.598, 17.071], [9.311, 5.33, 16.875], [3.928, 10.079, 17.885], [9.866, 0.22, 14.235], [1.162, 7.956, 10.082], [0.415, 7.049, 16.91], [9.748, 2.634, 15.083], [7.085, 9.384, 15.319], [6.571, 4.919, 14.159], [7.497, 3.21, 13.318], [7.612, 1.572, 21.001], [0.622, 2.286, 17.119], [4.146, 9.941, 20.263]]}, "structure_after_r2SCAN": {"cell_angstrom": [10.5, 10.5, 30.0], "elements": "Si O Si O O O O O O Si O O Si O O O Si O O O Si O O O Si O O O O O Si O Si Si Si Si Si Si O O O O O Si Si O O O Si O O Si O Si Si O O Si O Si O O O O Si O O O O O Si O O O O Hf O O O O Hf O O Hf O Hf Hf O O O O O Hf O Hf O Hf O Hf Hf Hf O Hf O Hf O Hf O Hf O O Hf O O Hf O Hf O O O O O O Hf Hf Hf Hf O O O O Hf O O O O O O O O O Hf O O O O O Th O Th O O Th Th O Th Th Th O O O O O Th O O O O", "tags": "110101100111101110000000111110101111000111001001001010011001101110010001122221121222121211112112111212122211222112112211121112211222222211112212111111111111111111111111", "positions_angstrom": [[4.345, 2.954, 19.327], [7.469, 0.562, 12.732], [9.562, 9.841, 6.699], [9.186, 8.14, 10.025], [8.583, 8.67, 6.091], [5.513, 5.298, 12.084], [1.346, 5.972, 13.422], [3.155, 3.699, 8.254], [9.185, 4.072, 5.994], [4.804, 4.441, 10.923], [4.771, 1.681, 13.52], [10.482, 8.906, 12.126], [7.607, 8.345, 9.893], [2.905, 9.26, 7.987], [10.111, 6.331, 11.606], [5.774, 3.671, 9.894], [2.438, 9.052, 9.607], [1.441, 1.63, 7.69], [7.373, 2.01, 6.174], [2.531, 6.176, 7.704], [7.741, 3.559, 6.625], [5.068, 5.57, 7.984], [2.299, 7.861, 5.764], [6.284, 1.317, 8.445], [10.497, 9.18, 13.705], [1.531, 2.65, 9.992], [7.229, 9.858, 10.352], [9.255, 5.468, 14.141], [10.583, 1.248, 11.67], [8.574, 0.166, 7.716], [7.894, 7.958, 14.747], [7.752, 3.458, 8.281], [10.448, 7.782, 10.942], [6.837, 2.622, 9.293], [4.254, 1.786, 12.006], [6.959, 0.68, 11.198], [7.122, 0.737, 7.189], [2.515, 6.272, 6.087], [0.587, 4.054, 7.71], [1.717, 10.472, 9.949], [2.749, 1.096, 11.968], [3.77, 5.46, 10.146], [2.121, 0.061, 5.786], [1.067, 1.28, 6.121], [1.072, 3.01, 15.51], [4.037, 5.784, 5.61], [10.129, 0.573, 5.787], [10.438, 3.832, 12.517], [3.575, 5.255, 8.538], [0.416, 9.106, 7.211], [3.697, 8.678, 10.554], [7.108, 8.424, 6.79], [1.165, 4.598, 15.798], [5.492, 5.781, 6.424], [1.964, 9.177, 6.661], [5.348, 1.016, 11.095], [9.488, 8.177, 14.486], [1.657, 3.068, 8.426], [7.347, 8.009, 8.35], [1.447, 1.263, 10.86], [6.637, 7.425, 10.767], [6.373, 9.893, 6.631], [3.922, 3.294, 11.607], [7.239, 1.603, 15.734], [10.41, 5.398, 12.931], [0.985, 2.749, 5.412], [1.237, 5.369, 5.538], [7.698, 1.968, 10.512], [6.233, 7.219, 6.158], [6.572, 4.59, 6.098], [0.334, 4.105, 6.109], [4.423, 2.32, 17.845], [1.119, 6.607, 20.647], [2.765, 8.217, 22.602], [1.002, 3.284, 24.417], [4.514, 7.104, 22.889], [6.26, 5.697, 22.403], [3.413, 6.047, 18.0], [9.141, 9.41, 18.012], [8.018, 0.477, 24.354], [7.787, 8.124, 18.909], [4.51, 3.288, 24.416], [1.008, 0.475, 24.36], [4.508, 1.853, 22.891], [1.545, 8.83, 14.171], [1.014, 7.101, 22.896], [0.618, 8.563, 18.114], [8.006, 3.287, 24.413], [5.972, 4.392, 16.037], [8.001, 6.984, 20.745], [9.87, 1.478, 18.709], [4.569, 6.478, 20.673], [9.756, 4.436, 23.99], [8.229, 4.415, 20.413], [6.279, 0.529, 20.294], [2.752, 0.44, 22.406], [9.75, 5.663, 20.275], [5.611, 3.994, 19.18], [6.242, 0.406, 14.423], [2.756, 4.436, 23.991], [2.375, 10.227, 20.387], [6.258, 2.968, 22.596], [9.484, 0.349, 20.3], [4.506, 5.728, 24.357], [1.004, 1.85, 22.888], [4.52, 8.536, 24.417], [9.47, 2.207, 13.044], [0.457, 9.451, 20.119], [6.259, 4.438, 23.985], [8.014, 8.536, 24.415], [6.264, 8.22, 22.594], [6.549, 5.38, 20.329], [8.324, 3.626, 17.302], [9.757, 5.696, 22.41], [2.88, 5.864, 19.893], [2.501, 0.967, 18.903], [9.767, 9.689, 23.986], [9.767, 8.218, 22.602], [4.706, 2.034, 20.642], [10.779, 4.434, 18.991], [0.9, 1.544, 20.788], [1.019, 8.533, 24.423], [2.143, 2.241, 14.626], [6.497, 2.802, 17.214], [1.111, 2.551, 18.979], [8.009, 1.852, 22.884], [6.267, 9.686, 23.986], [7.774, 9.61, 20.277], [7.034, 7.356, 13.51], [6.261, 0.444, 22.403], [8.005, 5.729, 24.362], [8.014, 7.103, 22.89], [4.51, 0.477, 24.359], [2.755, 2.964, 22.605], [9.762, 0.443, 22.399], [2.75, 5.692, 22.407], [2.512, 8.744, 18.915], [3.681, 8.387, 16.301], [6.841, 6.28, 18.563], [6.069, 8.633, 17.942], [1.008, 5.725, 24.367], [2.765, 9.686, 23.991], [4.808, 9.528, 13.463], [9.756, 2.971, 22.597], [6.541, 1.03, 18.407], [2.927, 3.762, 19.648], [4.536, 6.365, 14.62], [9.504, 0.731, 16.545], [9.512, 6.896, 18.628], [2.329, 6.728, 15.204], [7.711, 6.823, 15.941], [4.651, 0.47, 15.746], [2.933, 0.184, 14.371], [5.004, 7.714, 12.127], [0.878, 9.993, 16.782], [5.301, 6.618, 16.888], [9.601, 5.335, 16.75], [4.257, 10.064, 17.775], [10.132, 0.206, 14.166], [1.283, 7.918, 10.007], [0.71, 7.063, 16.752], [10.034, 2.654, 14.996], [7.339, 9.407, 15.215], [6.87, 4.96, 13.975], [7.738, 3.204, 13.167], [7.963, 1.615, 20.841], [0.98, 2.308, 16.979], [4.494, 9.98, 20.133]]}, "run_times": ["melt and quench of 2 cells with the learned potential PET-MAD, 64 runs (168 atoms): 2,776 to 5,001 s each on 4 vCPUs (AMD EPYC, Intel Xeon).", "r²SCAN relaxation, 127 runs (168 atoms): 162 to 802 s each on 16 vCPUs (AMD EPYC, Intel Xeon).", "HSE06 single point, 4 runs (168 atoms): 509 to 933 s each on 16 vCPUs (AMD EPYC, Intel Xeon)."]}